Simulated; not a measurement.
{"formula": "Mo3Mn", "space_group": "Pm-3n", "property": "electric field gradients and quadrupole couplings", "method": {"name": "r²SCAN", "program": "dft", "known_error": "In our tests on 74 crystals, none a known magnet or with a U, 83 quadrupole couplings lay typically 10% from the measured ones, but small ones can be far off, and in four salts with nearly degenerate d orbitals Fe's Mössbauer splittings were mostly 1.6 to 3 times too large."}, "notes": ["The gradients are for atoms at rest. Vzz is the tensor's principal value of largest size. A coupling is the size of eQVzz/h, for the isotope's tabulated quadrupole moment Q (Stone, IAEA, INDC(NDS)-0833, 2021).", "The gradients are those of the magnetic state, whose order, uneven filling of the orbitals or slight distortion can give a site a gradient or an asymmetry that the structure's symmetry forbids. Where it makes a site's atoms differ, the largest is given. An NQR line leaves out the hyperfine field of that order, which would split it.", "The remaining notes are on the crystal's structure and ground state.", "r²SCAN can give a metal moments that are too large, or that the real one lacks, and can choose the wrong order."], "structure": {"cell": {"a": 4.932}, "sites": [["Mo", "6c", 0.25, 0, 0.5], ["Mn", "2a", 0, 0, 0]], "relaxed_in": "r²SCAN", "starting_structure": "a calculated one from the Alexandria database"}, "values": {"sites": {"Mo": {"Vzz_1e21_V_per_m2": 10.5, "asymmetry": 0.03, "Vzz_axis": "along ⟨100⟩ (towards a neighbouring Mo)", "isotope": "95Mo", "quadrupole_coupling_size_MHz": 5.6, "highest_NQR_line_MHz": 1.68}, "Mn": {"Vzz_1e21_V_per_m2": 0.0}}}, "ground_state": {"method": "r²SCAN", "program": "dft", "energy_above_hull_meV_per_atom": 64, "magnetic_order": "antiferromagnetic"}, "notes_on_the_results": {"notes": ["Among the atoms of Mo, Vzz lies along 3 different directions.", "By Löwdin's projections, Mo's d orbitals hold 5.36 electrons, and dxy + dx²−y² − (dxz + dyz)/2 − dz² is −0.08, with z along the axis of Vzz. These counts move charge from anions to cations, so they compare only between sites with like neighbours, and to about 0.03 electron. A positive imbalance makes Vzz more positive, but uneven p orbitals, which aren't counted, often outweigh it."]}, "run_times": {"this_property": ["r²SCAN single point with electric field gradients (16 atoms, 9×9×9 k-mesh, spin-polarised): 25 s on 16 vCPUs (AMD EPYC).", "r²SCAN single point with electric field gradients (16 atoms, 7×7×7 k-mesh, spin-polarised): 39 s on 4 vCPUs (AMD EPYC).", "r²SCAN single point (16 atoms, 432 k-points, spin-polarised): 20 s on 16 vCPUs (AMD EPYC).", "Together these used 15 vCPU-minutes."]}}